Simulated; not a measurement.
{"formula": "AgIn(HPO4)2", "space_group": "P2_1/c", "property": "spin–orbit splittings at the band edges", "method": {"name": "r²SCAN with spin–orbit coupling", "program": "dft", "known_error": "In our tests on 11 semiconductors with no atom heavier than tellurium, r²SCAN's split-off energies were typically 5% under the measured ones (in Carrier and Wei, arXiv:cond-mat/0403409), while its gaps are usually too narrow, and its spin splittings have had only one test against measurement (Sakano et al., arXiv:1205.3005)."}, "notes": ["The bands, and so the gap, were made self-consistent with spin–orbit coupling, with no atom moved.", "The crystal has an inversion, which with time reversal keeps every level twofold, so no band's spins are split.", "Coordinates of k are in the reciprocal axes of the conventional cell.", "The remaining notes are on the crystal's structure and ground state.", "r²SCAN puts Cu's and Ag's filled d levels too high, so such a compound's gap is typically 0.8 to 1.5 eV too narrow, and can close."], "structure": {"cell": {"a": 6.645, "b": 14.553, "c": 6.669, "beta": 95.55}, "sites": [["Ag", "4e", 0.2, 0.0703, 0.4847], ["In", "4e", 0.2355, 0.6076, 0.3777], ["H", "4e", 0.0489, 0.2179, 0.8034], ["H", "4e", 0.4526, 0.2379, 0.59], ["P", "4e", 0.2444, 0.1181, 0.9946], ["P", "4e", 0.2772, 0.6539, 0.8793], ["O", "4e", 0.0907, 0.0997, 0.1466], ["O", "4e", 0.17, 0.7464, 0.8491], ["O", "4e", 0.2056, 0.5986, 0.0549], ["O", "4e", 0.1861, 0.2081, 0.8701], ["O", "4e", 0.2439, 0.5944, 0.6926], ["O", "4e", 0.2587, 0.0383, 0.8469], ["O", "4e", 0.4496, 0.1435, 0.105], ["O", "4e", 0.4895, 0.173, 0.5687]], "relaxed_in": "r²SCAN", "starting_structure": "a calculated one from the Materials Project"}, "values": {"r²SCAN_gap_without_the_coupling_eV": 3.05, "r²SCAN_gap_with_the_coupling_eV": 3.0, "valence_top_at": "near k = (0.13, 0, 0.48)", "conduction_bottom_at": "Γ", "valence_spin_splitting_meV": 0, "valence_spin_splitting_coefficient_α_eV_Å": 0, "conduction_spin_splitting_meV": 0, "conduction_spin_splitting_coefficient_α_eV_Å": 0}, "ground_state": {"method": "r²SCAN", "program": "dft", "energy_above_hull_meV_per_atom": 0, "magnetic_order": "none"}, "notes_on_the_results": {"notes": ["Without the coupling, neither edge is a threefold level that lies clear of the other bands, so no split-off energy is given."]}, "run_times": {"this_property": ["r²SCAN+SOC single point with band energies (56 atoms, 16 k-points, with a search for the band edges over many further k-points): 46 s on 16 vCPUs (AMD EPYC)."]}}